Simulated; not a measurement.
{"formula": "Ba4IrO6", "space_group": "R-3c", "property": "surface energy and band edges", "of": {"face": "(0 2 -2 1)", "termination": "half a plane of Ba2Ir, with O at 0.49 Å beneath it as cut"}, "method": {"name": "r²SCAN on a slab", "program": "dft", "known_error": "We haven't tested such a face's values against measurement."}, "notes": ["Those differ slightly, which adds to the error of any difference between the runs, and can by itself fail a check.", "The slab was started in the crystal's magnetic order, and no other was tried at the face.", "The surface stress is rough: in our test on one face of a metal, it went from 0.8 to 1.9 N/m with the mesh and the thickness.", "The moments are sizes, for each element's outermost atoms, however deep those lie. Each is within a sphere whose radius is about 0.4 of its atom's shortest bond, so a change in that bond at the face changes the value by that alone.", "The cut leaves half of one plane on each side, and a face that ends in a whole plane can have very different values.", "The cut breaks 19.6 Ba–O (2.62 to 2.91 Å) and 3.3 Ir–O (2.05 to 2.12 Å) bonds per nm², for the two new faces together.", "The slab's atoms weren't shaken in DFT, so any distortion that orders the orbitals at the face may have been missed. In our tests with a U on six faces whose ions have a choice of orbitals, shaking lowered two surface energies, by 12 and 23%.", "The values leave out spin–orbit coupling.", "The remaining notes are on the crystal's structure and ground state.", "The magnetic orders were compared without spin–orbit coupling, which is strong on Ir, and can change which is lowest.", "r²SCAN can choose the wrong magnetic order, or give one to a crystal that really has none."], "caution": "Some of these results are doubtful; see the notes after them.", "structure": {"cell": {"a": 10.257, "c": 12.625}, "sites": [["Ba", "6a", 0, 0, 0.25], ["Ba", "18e", 0.3674, 0, 0.25], ["Ir", "6b", 0, 0, 0], ["O", "36f", 0.0219, 0.1764, 0.4065]], "relaxed_in": "r²SCAN", "starting_structure": "a calculated one from the Materials Project", "slab": {"atoms": 132, "thickness_A": 12.5, "surface_cell": {"a": 10.3, "b": 17.81, "gamma": 90.1}}}, "values": {"surface_energy_J_per_m2": 0.75, "ionisation_energy_eV": null, "electron_affinity_eV": null, "highest_filled_level_of_the_slab_below_the_vacuum_eV": 2.07, "tensile_surface_stress_averaged_over_directions_N_per_m": 0.7, "outer_atoms_move_out_from_slab_middle_A": {"Ir": -0.5, "Ba": {"least": -0.15, "greatest": 0.05}}, "moment_within_spheres_of_topmost_atoms_μB": {"Ir": 0.0}, "their_moment_within_spheres_in_the_crystal_μB": {"Ir": 0.46}}, "ground_state": {"method": "r²SCAN", "program": "dft", "energy_above_hull_meV_per_atom": 0, "magnetic_order": "antiferromagnetic"}, "notes_on_the_results": {"notes": ["A thicker slab gave no result, so no band edges are given, and its other values are from one thin slab alone. A run needed more time or memory than it was given.", "The slab is bare and stoichiometric. A learned potential (PET-OMat) chose its cut and starting positions, from which r²SCAN relaxed it. A reconstruction may have been missed.", "The remaining notes are on the crystal's structure and ground state.", "A distortion to a lower symmetry strains the crystal by up to 0.7% and shifts atoms by up to 0.04 Å, which is averaged out in the structure that is given.", "The ground state's band edges weren't searched for again with spin–orbit coupling, so its gap with that may be too wide.", "Without a U, the gap in r²SCAN of a compound with moments on an open d shell can be several times too narrow."]}, "run_times": {"this_property": ["The learned potential PET-OMat, first guess at the structure, which DFT may not use (44 atoms): 15 s on 4 vCPUs (AMD EPYC).", "The learned potential PET-OMat, screening and relaxations of candidate slabs, 5 runs: from 8 s (at most 96 atoms) to 6.6 min (at most 200 atoms, 4 faces) on 16 vCPUs, summing to 17 min.", "r²SCAN relaxation in a fixed cell, 4 runs (88 atoms, spin-polarised, cell with vacuum): from 5.8 min (12 k-points, 6 steps) to 11 min (9 k-points, 11 steps) on 16 vCPUs (AMD EPYC), summing to 32 min.", "r²SCAN relaxation in a fixed cell, 2 runs (132 atoms, spin-polarised, cell with vacuum): 6.5 min (12 k-points, 4 steps) and 16 min (6 k-points, 15 steps) on 32 vCPUs (AMD EPYC).", "r²SCAN single point, 17 runs (spin-polarised): from 31 s (44 atoms, 45 k-points) to 15 min (132 atoms, 9 k-points, cell with vacuum) on 16 vCPUs (AMD EPYC), summing to 80 min.", "r²SCAN single point (132 atoms, 36 k-points, spin-polarised, cell with vacuum): 54 min on 32 vCPUs (Intel Xeon).", "r²SCAN single point with band energies, 5 runs (spin-polarised): from 16 s (44 atoms, 12 k-points, bands at 1 k-point) to 15 min (132 atoms, 9 k-points, bands at 14 k-points, cell with vacuum) on 16 vCPUs (AMD EPYC), summing to 44 min.", "HSE06 single point with band energies (44 atoms, 12 k-points, bands at 4 k-points, spin-polarised): 2.7 min on 32 vCPUs (Intel Xeon).", "HSE06 single point, unfinished (88 atoms, 6 k-points, spin-polarised, cell with vacuum): 5.0 h on 32 vCPUs (AMD EPYC).", "r²SCAN relaxation in a fixed cell, 2 runs (132 atoms, 9 k-points, spin-polarised, cell with vacuum): 6.2 h (6 steps) and 7.7 h (7 steps) on 16 vCPUs (AMD EPYC).", "HSE06 single point, out of memory (88 atoms, 4 k-points, spin-polarised, cell with vacuum): 18 s on 32 vCPUs (AMD EPYC).", "HSE06 single point, out of memory (88 atoms, 4 k-points, spin-polarised, cell with vacuum): 15 s on 16 vCPUs (AMD EPYC).", "r²SCAN relaxation in a fixed cell, unfinished (132 atoms, 9 k-points, spin-polarised, cell with vacuum): 11 h on 16 vCPUs (AMD EPYC).", "r²SCAN relaxation in a fixed cell, unfinished (220 atoms, 6 k-points, spin-polarised, cell with vacuum): 11 h on 32 vCPUs (AMD EPYC).", "Together these used 979 vCPU-hours.", "These runs were for 5 cuts of its faces together."]}}